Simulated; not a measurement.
{"formula": "YbAuIn2", "space_group": "Cmcm", "property": "orbital make-up of the electronic states", "method": {"name": "r²SCAN, with Löwdin's projections of the states", "program": "our DFT code", "known_error": "In our tests on 61 crystals, our DFT code and VASP agreed within 0.05 eV on a centre and 1 point on a share nine times in ten, but another choice of orbitals often changes a share by 10 to 60% of itself, and typically moves a centre by 0.1 eV, or by 0.3 for an early metal's d and 0.7 for a metal's p."}, "notes": ["Our DFT code projects the states on free atoms' orbitals, made orthogonal by Löwdin's method, and our own script averages over energy, so counts and shares are approximate.", "A shell's centre is the mean energy of the middle 80% of its filled states, over all its element's atoms, and its marks are the means around their 10% and 90% points. Its count includes its share of the bonds, so a formally empty shell has one too.", "Energies are from the Fermi level, and states are counted down to −12 eV, or −17 for Yb 5d, In 5s and In 5p. A shell may have gaps between its marks, so its centre is a mean and needn't be a level. Weight in a distant band can pull a mark far out, and the centre too.", "Densities of states are of both spins, and are converged to about 5%, except beside narrow peaks and in dips. Those at the Fermi level are averaged over about 0.1 eV, so beside a steep edge they take in its tail.", "The rest of the states lies in shells that aren't named, such as most elements' outer s, or in no orbital, as between the atoms. Most metals' empty p shells aren't projected on, so their neighbours' counts and shares take in part of that weight.", "The d shell of Yb is wide enough to take in part of the neighbours' states, so its weight in the filled states and at the Fermi level can be too high.", "These states are calculated without spin–orbit coupling, which would split Au 5d, In 5p and Yb 4f.", "The remaining notes are on the crystal's structure and ground state.", "r²SCAN binds trivalent Yb too weakly, by about 0.6 eV for each Yb atom beyond its usual error, and divalent YbCl₂ by 0.4, in our tests against measurement. It also puts Yb's filled 4f levels too high, which narrows the gap of a compound of divalent Yb or closes it."], "structure": {"cell": {"a": 4.557, "b": 10.771, "c": 7.557}, "sites": [["Yb", "4c", 0, 0.0762, 0.25], ["Au", "4c", 0, 0.7893, 0.25], ["In", "8f", 0, 0.3664, 0.0499]], "relaxed_in": "r²SCAN", "starting_structure": "a measured one from the Crystallography Open Database"}, "values": {"filled_shells": {"Yb 5d": {"electrons_per_atom": 1.8, "centre_eV": -3.53, "lower_mark_eV": -7.7, "upper_mark_eV": -0.4}, "Yb 4f": {"electrons_per_atom": 13.8, "centre_eV": -0.28, "lower_mark_eV": -0.3, "upper_mark_eV": -0.2}, "Au 5d": {"electrons_per_atom": 9.5, "centre_eV": -5.24, "lower_mark_eV": -6.1, "upper_mark_eV": -4.2}, "In 5s": {"electrons_per_atom": 1.0, "centre_eV": -6.02, "lower_mark_eV": -8.8, "upper_mark_eV": -1.9}, "In 5p": {"electrons_per_atom": 2.2, "centre_eV": -3.09, "lower_mark_eV": -7.1, "upper_mark_eV": -0.6}}, "states_at_the_fermi_level_per_eV_per_atom": 0.51, "mean_states_per_eV_per_atom_in_ranges_from_the_fermi_level": {"−1.5 to 0 eV": 2.7, "−0.3 to 0 eV": null, "0 to 0.3 eV": 0.35, "0 to 1.5 eV": 0.35}, "shares_at_the_fermi_level_percent": {"Yb 4f": 47, "In 5p": 24, "Yb 5d": 18, "In 5s": 3, "Au 5d": 2, "the rest": 5}, "states_at_the_fermi_level_per_eV_per_atom_of_its_element": {"Yb 5d": 0.38, "Yb 4f": 0.96, "Au 5d": 0.05, "In 5s": 0.031, "In 5p": 0.24}}, "ground_state": {"method": "r²SCAN", "program": "our DFT code", "energy_above_hull_meV_per_atom": 0, "magnetic_order": "none"}, "notes_on_the_results": {"notes": ["No mean is given from −0.3 to 0 eV, since so many states lie near the range's far end that the table's steps of 0.05 eV, with a slight error in the Fermi level, could change it by over a tenth.", "Within 1.5 eV of the Fermi level the density of states, per eV and atom and averaged over about 0.1 eV, is highest (16.46) at −0.30 eV. It stays above half of that from −0.38 to −0.18 eV. Within 1.5 eV of the Fermi level it is lowest (0.25) at +0.35 eV."]}, "run_times": {"this_property": ["Our DFT code, r²SCAN single point with density of states (8 atoms, 405 k-points, 2,304-point k-mesh for the density of states): 35 s on 16 vCPUs (AMD EPYC)."]}}